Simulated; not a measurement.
{"formula": "SrMoO4", "space_group": "I4_1/a", "property": "elastic stiffness", "method": {"name": "r²SCAN, from the stresses under strains of about 1% with the atoms relaxed, at 0 K", "program": "dft", "known_error": "In our tests of r²SCAN on semiconductors and insulators without moments, the bulk modulus was typically 6% from the measured one (167 crystals), and the shear modulus 4%, mostly too high (57)."}, "notes": ["The constants are the independent ones, in Voigt's notation, with x along a and y in the plane of a and b.", "The first three moduli are a polycrystal's, as Hill's means of Reuss's and Voigt's bounds, and they give the sound speeds and the Debye temperature. The hydrostatic bulk modulus is a single crystal's, in the limit of zero pressure. The minimum conductivity is Cahill's estimate of what vibrations alone would carry in the same solid fully disordered, at high temperature, and isn't the crystal's.", "An elastically stable crystal can still have unstable vibrations.", "The remaining notes are on the crystal's structure and ground state.", "In a wide-gap oxide of Ti, V, Nb, Ta, Mo or W, the gap in r²SCAN is typically 0 to 15% below the measured edge of absorption, by our tests."], "caution": "The crystal's structure or ground state is in some doubt; see the notes after the results.", "structure": {"origin_choice": 2, "cell": {"a": 5.411, "c": 11.987}, "sites": [["Sr", "4a", 0, 0.25, 0.125], ["Mo", "4b", 0, 0.25, 0.625], ["O", "16f", 0.138, 0.0137, 0.7065]], "relaxed_in": "r²SCAN", "starting_structure": "a measured one from the Crystallography Open Database"}, "values": {"bulk_modulus_GPa": 73.4, "shear_modulus_GPa": 35.7, "young_modulus_GPa": 92.1, "poisson_ratio": 0.29, "elastically_stable": true, "elastic_constants_GPa": {"C11": 124, "C12": 61.6, "C13": 46.5, "C33": 108, "C44": 36.0, "C66": 46.0, "C16": -13.4}, "density_g_per_cm3": 4.69, "hydrostatic_bulk_modulus_GPa": 72.8, "bulk_modulus_bounds_GPa": [72.8, 73.9], "shear_modulus_bounds_GPa": [34.4, 37.0], "universal_anisotropy_index": 0.4, "bulk_over_shear_modulus": 2.06, "young_moduli_along_x_y_z_GPa": [79.2, 79.2, 84.9], "linear_compressibilities_along_x_y_z_per_TPa": [3.92, 3.92, 5.87], "longitudinal_sound_speed_km_per_s": 5.08, "transverse_sound_speed_km_per_s": 2.76, "mean_sound_speed_km_per_s": 3.08, "debye_temperature_K": 375, "minimum_lattice_thermal_conductivity_W_per_m_K": 0.99}, "measured": ["The measured bulk modulus is 71 ± 3 GPa, at room temperature, by x-ray diffraction under pressure, on a powder (Errandonea et al., arXiv:0708.0028, 2007).", "The measured elastic constants are C₁₁ = 119 GPa, C₁₂ = 62 GPa, C₁₃ = 48 GPa, C₃₃ = 104 GPa, C₄₄ = 34.9 GPa and C₆₆ = 42 GPa, from ultrasound velocities, on a single crystal (Farley et al., Journal of Physics C Solid State Physics, 1973).", "Crystals usually soften as they warm, so a modulus that is measured at room temperature tends to lie below the true one at 0 K.", "Measured: C11 115.4 GPa (tetragonal).", "Measured: C11 115.46 GPa (single crystal).", "Measured: C11 119 GPa (tetragonal, single crystal, 298 K).", "Measured: C12 59.9 GPa (tetragonal).", "Measured: C12 62 GPa (tetragonal, single crystal, 298 K).", "Measured: C13 44.36 GPa (single crystal).", "Measured: C33 104.19 GPa (single crystal).", "Measured: C33 104 GPa (tetragonal, single crystal, 298 K).", "Measured: C44 35 GPa (tetragonal).", "Measured: C66 47.5 GPa (tetragonal).", "Measured: Debye temperature 252 K (scheelite, from elastic constants).", "Measured: Debye temperature 373 K (calorimetric, relaxation calorimetry).", "Measured: Poisson's ratio 0.278 (298 K, Hill average from single-crystal elastic constants, ultrasonic pulse).", "Measured: Poisson's ratio 0.3.", "Measured: Young's modulus 87 GPa.", "Measured: bulk modulus 73 GPa (from elastic constants compiled in Landolt-Börnstein).", "Measured: bulk modulus 72.6 GPa (adiabatic, Hill average from single-crystal elastic constants, ultrasonic pulse).", "Measured: density 4.662 g/cm³ (298 K).", "Measured: density 4.662 g/cm³ (scheelite).", "Measured: longitudinal speed of sound 5.079 km/s (Hill average from single-crystal elastic constants, ultrasonic pulse).", "Measured: shear modulus 33.4 GPa (Hill average from single-crystal elastic constants, ultrasonic pulse).", "Measured: shear modulus 36.37 GPa (298 K, Hill average from single-crystal elastic constants, ultrasonic pulse).", "Measured: shear modulus 33 GPa.", "Measured: transverse speed of sound 2.83 km/s (298 K, Hill average from single-crystal elastic constants, ultrasonic pulse)."], "ground_state": {"method": "r²SCAN", "program": "dft", "energy_above_hull_meV_per_atom": 0, "magnetic_order": "none"}, "notes_on_the_results": {"notes": ["The remaining notes are on the crystal's structure and ground state.", "Learned potentials relaxed some other structures of this formula and put them higher, and DFT didn't calculate them, so one may still be lower."]}, "run_times": {"this_property": ["r²SCAN relaxation in a fixed cell for the elastic constants, 5 runs (12 atoms, 128 k-points): from 17 s (7 steps) to 24 s (6 steps) on 16 vCPUs (AMD EPYC), summing to 1.7 min."]}}